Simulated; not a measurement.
{"series": "A free film of a compound in the phase monoclinic (P2₁/c) with (-111) faces, 3 layers of cations thick, at its crystal's own lattice, bare", "what_changes": "the compound", "about": "These values are gathered from the members' own records, and the series may have further members that aren't given here. A pair of members is compared in the methods that have both. The methods disagree on it if two put it in opposite orders, each by more than any stated margin, and it's otherwise too close to tell if one is within that margin. Signs are counted likewise. A percentage is null where the mean size is within the margin. Agreement between methods doesn't show that they're right.", "quantities": [{"quantity": "the mean surface energy of its two faces, in J/m²", "methods_and_checks": ["Single points, in VASP unless another code is named, on r²SCAN+rVV10 structures that the learned potential PET-MAD searched, at 0 K with static nuclei. One-shot HSE06 is HSE06's energy and levels on r²SCAN+rVV10's orbitals, without self-consistency. r²SCAN+rVV10's bare surface energies, as means over Wulff shapes, against 17 measured on oxides, nearly all by calorimetry on powders: 28% off on average (our mark is 25%), and 7 are too large in size; the changes between them are 79% off (mark 50%), and 37 of 49 go the right way. This missed our marks. The measurements disagree too: monoclinic ZrO2 has 3.45 J/m² by its heat of solution (Radha et al., 2009), and 1.93 by that of adsorbing water (Drazin and Castro, 2015). r²SCAN+rVV10's shifts of the outer atoms, against 18 from diffraction on TiO2, Al2O3, MgO and ZnO: 64% off on average (our mark is 40%), and 12 are too large in size; 16 of 18 have the right sign. This missed our marks. A search with twice the effort, from another seed, found a lower form, by over 0.02 J/m², in 0 of 40 bare films that keep their phase. The largest gain was 0.00 J/m², or 0% of their mean surface energy. The records give the forms so found, but a film with no such start may have missed as much."], "members": [{"member": "HfO2", "r²SCAN+rVV10": 1.502, "r²SCAN": 1.265, "PBEsol": 1.181, "LDA": 1.398, "one-shot HSE06": 1.133, "HSE06": 1.129}, {"member": "ZrO2", "r²SCAN+rVV10": 1.36, "r²SCAN": 1.142, "PBEsol": 1.084, "LDA": 1.295, "one-shot HSE06": 1.046, "HSE06": 1.045}, {"member": "Hf0.5Zr0.5O2", "r²SCAN+rVV10": 1.427, "r²SCAN": 1.199, "PBEsol": 1.129, "LDA": 1.344, "one-shot HSE06": 1.086, "HSE06": 1.084}], "agreement": {"margin": 0.02, "all methods": {"on_each_member's_sign": {"agree": 3, "disagree": 0}, "on_each_pair's_order": {"agree": 3, "disagree": 0}}, "r²SCAN against r²SCAN+rVV10": {"on_each_member's_sign": {"agree": 3, "disagree": 0}, "on_each_pair's_order": {"agree": 3, "disagree": 0}, "mean_difference": -0.228, "mean_absolute_difference_as_percent_of_the_mean_size": 15.9, "mean_absolute_difference_in_changes_between_members_as_percent_of_their_mean_size": 13.4}, "PBEsol against r²SCAN+rVV10": {"on_each_member's_sign": {"agree": 3, "disagree": 0}, "on_each_pair's_order": {"agree": 3, "disagree": 0}, "mean_difference": -0.298, "mean_absolute_difference_as_percent_of_the_mean_size": 20.9, "mean_absolute_difference_in_changes_between_members_as_percent_of_their_mean_size": 31.7}, "LDA against r²SCAN+rVV10": {"on_each_member's_sign": {"agree": 3, "disagree": 0}, "on_each_pair's_order": {"agree": 3, "disagree": 0}, "mean_difference": -0.084, "mean_absolute_difference_as_percent_of_the_mean_size": 5.9, "mean_absolute_difference_in_changes_between_members_as_percent_of_their_mean_size": 27.5}, "one-shot HSE06 against r²SCAN+rVV10": {"on_each_member's_sign": {"agree": 3, "disagree": 0}, "on_each_pair's_order": {"agree": 3, "disagree": 0}, "mean_difference": -0.341, "mean_absolute_difference_as_percent_of_the_mean_size": 23.9, "mean_absolute_difference_in_changes_between_members_as_percent_of_their_mean_size": 38.7}, "HSE06 against r²SCAN+rVV10": {"on_each_member's_sign": {"agree": 3, "disagree": 0}, "on_each_pair's_order": {"agree": 3, "disagree": 0}, "mean_difference": -0.344, "mean_absolute_difference_as_percent_of_the_mean_size": 24.0, "mean_absolute_difference_in_changes_between_members_as_percent_of_their_mean_size": 40.8}}}, {"quantity": "the film's energy over the compound's usual crystal, in meV per cation", "methods_and_checks": ["Single points, in VASP unless another code is named, on r²SCAN+rVV10 structures that the learned potential PET-MAD searched, at 0 K with static nuclei. One-shot HSE06 is HSE06's energy and levels on r²SCAN+rVV10's orbitals, without self-consistency. r²SCAN+rVV10's bare surface energies, as means over Wulff shapes, against 17 measured on oxides, nearly all by calorimetry on powders: 28% off on average (our mark is 25%), and 7 are too large in size; the changes between them are 79% off (mark 50%), and 37 of 49 go the right way. This missed our marks. The measurements disagree too: monoclinic ZrO2 has 3.45 J/m² by its heat of solution (Radha et al., 2009), and 1.93 by that of adsorbing water (Drazin and Castro, 2015). r²SCAN+rVV10's shifts of the outer atoms, against 18 from diffraction on TiO2, Al2O3, MgO and ZnO: 64% off on average (our mark is 40%), and 12 are too large in size; 16 of 18 have the right sign. This missed our marks. A search with twice the effort, from another seed, found a lower form, by over 0.02 J/m², in 0 of 40 bare films that keep their phase. The largest gain was 0.00 J/m², or 0% of their mean surface energy. The records give the forms so found, but a film with no such start may have missed as much."], "members": [{"member": "HfO2", "r²SCAN+rVV10": 680.7, "r²SCAN": 573.1, "PBEsol": 534.9, "LDA": 633.6, "one-shot HSE06": 513.2, "HSE06": 511.5}, {"member": "ZrO2", "r²SCAN+rVV10": 627.9, "r²SCAN": 527.3, "PBEsol": 500.4, "LDA": 597.9, "one-shot HSE06": 483.0, "HSE06": 482.5}, {"member": "Hf0.5Zr0.5O2", "r²SCAN+rVV10": 652.5, "r²SCAN": 548.4, "PBEsol": 516.4, "LDA": 614.6, "one-shot HSE06": 496.8, "HSE06": 495.7}], "agreement": {"margin": 3.0, "all methods": {"on_each_member's_sign": {"agree": 3, "disagree": 0}, "on_each_pair's_order": {"agree": 3, "disagree": 0}}, "r²SCAN against r²SCAN+rVV10": {"on_each_member's_sign": {"agree": 3, "disagree": 0}, "on_each_pair's_order": {"agree": 3, "disagree": 0}, "mean_difference": -104.0, "mean_absolute_difference_as_percent_of_the_mean_size": 15.9, "mean_absolute_difference_in_changes_between_members_as_percent_of_their_mean_size": 13.3}, "PBEsol against r²SCAN+rVV10": {"on_each_member's_sign": {"agree": 3, "disagree": 0}, "on_each_pair's_order": {"agree": 3, "disagree": 0}, "mean_difference": -136.0, "mean_absolute_difference_as_percent_of_the_mean_size": 20.9, "mean_absolute_difference_in_changes_between_members_as_percent_of_their_mean_size": 34.7}, "LDA against r²SCAN+rVV10": {"on_each_member's_sign": {"agree": 3, "disagree": 0}, "on_each_pair's_order": {"agree": 3, "disagree": 0}, "mean_difference": -38.3, "mean_absolute_difference_as_percent_of_the_mean_size": 5.9, "mean_absolute_difference_in_changes_between_members_as_percent_of_their_mean_size": 32.4}, "one-shot HSE06 against r²SCAN+rVV10": {"on_each_member's_sign": {"agree": 3, "disagree": 0}, "on_each_pair's_order": {"agree": 3, "disagree": 0}, "mean_difference": -156.0, "mean_absolute_difference_as_percent_of_the_mean_size": 23.9, "mean_absolute_difference_in_changes_between_members_as_percent_of_their_mean_size": 42.8}, "HSE06 against r²SCAN+rVV10": {"on_each_member's_sign": {"agree": 3, "disagree": 0}, "on_each_pair's_order": {"agree": 3, "disagree": 0}, "mean_difference": -157.0, "mean_absolute_difference_as_percent_of_the_mean_size": 24.0, "mean_absolute_difference_in_changes_between_members_as_percent_of_their_mean_size": 45.1}}}, {"quantity": "the film's gap, in eV", "methods_and_checks": ["Single points, in VASP unless another code is named, on r²SCAN+rVV10 structures that the learned potential PET-MAD searched, at 0 K with static nuclei. One-shot HSE06 is HSE06's energy and levels on r²SCAN+rVV10's orbitals, without self-consistency. The crystals' ionisation energies in HSE06, one-shot or self-consistent, against 9 from photoemission on oxides and GaN: 7% off on average (our mark is 10%), and 3 are too large in size; the changes between them are 71% off (mark 50%), and 24 of 27 go the right way. This missed our marks. A search with twice the effort, from another seed, found a lower form, by over 0.02 J/m², in 0 of 40 bare films that keep their phase. The largest gain was 0.00 J/m², or 0% of their mean surface energy. The records give the forms so found, but a film with no such start may have missed as much. One-shot gaps are wider than self-consistent ones by 10% in TiO2, 32% in CeO2, and within 5% of them in our other compounds that had both."], "members": [{"member": "HfO2", "r²SCAN+rVV10": 4.44, "one-shot HSE06": 5.66, "HSE06": 5.55}, {"member": "ZrO2", "r²SCAN+rVV10": 4.11, "one-shot HSE06": 5.3, "HSE06": 5.19}, {"member": "Hf0.5Zr0.5O2", "r²SCAN+rVV10": 4.17, "one-shot HSE06": 5.37, "HSE06": 5.26}], "agreement": {"margin": 0.05, "all methods": {"on_each_member's_sign": {"agree": 3, "disagree": 0}, "on_each_pair's_order": {"agree": 3, "disagree": 0}}, "one-shot HSE06 against r²SCAN+rVV10": {"on_each_member's_sign": {"agree": 3, "disagree": 0}, "on_each_pair's_order": {"agree": 3, "disagree": 0}, "mean_difference": 1.2, "mean_absolute_difference_as_percent_of_the_mean_size": 28.4, "mean_absolute_difference_in_changes_between_members_as_percent_of_their_mean_size": 9.1}, "HSE06 against r²SCAN+rVV10": {"on_each_member's_sign": {"agree": 3, "disagree": 0}, "on_each_pair's_order": {"agree": 3, "disagree": 0}, "mean_difference": 1.09, "mean_absolute_difference_as_percent_of_the_mean_size": 25.8, "mean_absolute_difference_in_changes_between_members_as_percent_of_their_mean_size": 9.1}}}, {"quantity": "the crystal's ionisation energy through the film's faces, as their mean, in eV", "methods_and_checks": ["Single points, in VASP unless another code is named, on r²SCAN+rVV10 structures that the learned potential PET-MAD searched, at 0 K with static nuclei. One-shot HSE06 is HSE06's energy and levels on r²SCAN+rVV10's orbitals, without self-consistency. The crystals' ionisation energies in HSE06, one-shot or self-consistent, against 9 from photoemission on oxides and GaN: 7% off on average (our mark is 10%), and 3 are too large in size; the changes between them are 71% off (mark 50%), and 24 of 27 go the right way. This missed our marks. A search with twice the effort, from another seed, found a lower form, by over 0.02 J/m², in 0 of 40 bare films that keep their phase. The largest gain was 0.00 J/m², or 0% of their mean surface energy. The records give the forms so found, but a film with no such start may have missed as much. One-shot gaps are wider than self-consistent ones by 10% in TiO2, 32% in CeO2, and within 5% of them in our other compounds that had both."], "members": [{"member": "HfO2", "r²SCAN+rVV10": 7.27, "one-shot HSE06": 8.0, "HSE06": 7.97}, {"member": "ZrO2", "r²SCAN+rVV10": 7.15, "one-shot HSE06": 7.88, "HSE06": 7.85}, {"member": "Hf0.5Zr0.5O2", "r²SCAN+rVV10": 7.2, "one-shot HSE06": 7.93, "HSE06": 7.89}], "agreement": {"margin": 0.05, "all methods": {"on_each_member's_sign": {"agree": 3, "disagree": 0}, "on_each_pair's_order": {"agree": 2, "disagree": 0, "too_close_to_tell": 1}}, "one-shot HSE06 against r²SCAN+rVV10": {"on_each_member's_sign": {"agree": 3, "disagree": 0}, "on_each_pair's_order": {"agree": 2, "disagree": 0, "too_close_to_tell": 1}, "mean_difference": 0.73, "mean_absolute_difference_as_percent_of_the_mean_size": 10.1, "mean_absolute_difference_in_changes_between_members_as_percent_of_their_mean_size": 0.0}, "HSE06 against r²SCAN+rVV10": {"on_each_member's_sign": {"agree": 3, "disagree": 0}, "on_each_pair's_order": {"agree": 2, "disagree": 0, "too_close_to_tell": 1}, "mean_difference": 0.697, "mean_absolute_difference_as_percent_of_the_mean_size": 9.7, "mean_absolute_difference_in_changes_between_members_as_percent_of_their_mean_size": 8.3}}}, {"quantity": "the mean surface stress, in N/m", "methods_and_checks": ["Single points, in VASP unless another code is named, on r²SCAN+rVV10 structures that the learned potential PET-MAD searched, at 0 K with static nuclei. One-shot HSE06 is HSE06's energy and levels on r²SCAN+rVV10's orbitals, without self-consistency. It hasn't been checked against measurements. A search with twice the effort, from another seed, found a lower form, by over 0.02 J/m², in 0 of 40 bare films that keep their phase. The largest gain was 0.00 J/m², or 0% of their mean surface energy. The records give the forms so found, but a film with no such start may have missed as much."], "members": [{"member": "HfO2", "r²SCAN+rVV10": 3.17}, {"member": "ZrO2", "r²SCAN+rVV10": 2.89}, {"member": "Hf0.5Zr0.5O2", "r²SCAN+rVV10": 3.01}]}]}